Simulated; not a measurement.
{"formula": "Sc4RhIn12", "space_group": "Im-3m", "property": "electric field gradients and quadrupole couplings", "method": {"name": "r²SCAN", "program": "dft", "known_error": "In our tests on 74 crystals, 83 quadrupole couplings of various elements lay typically 10% from the measured ones, and within 25% four times in five, though small ones can be far off."}, "notes": ["The gradients are for atoms at rest. Vzz is the tensor's principal value of largest size. A coupling is the size of eQVzz/h, for the isotope's tabulated quadrupole moment Q (Stone, IAEA, INDC(NDS)-0833, 2021). A site's number counts its element's sites in the structure's order.", "Spin–orbit coupling is left out, which can move the gradients at and beside In. In our tests it moved some heavy elements' by next to nothing, and Bi's in Bi₂Se₃ by over half."], "caution": "Some of these results are doubtful; see the notes after them.", "values": {"sites": {"Sc": {"Vzz_1e21_V_per_m2": 1.68, "asymmetry": 0.0, "isotope": "45Sc", "quadrupole_coupling_size_MHz": 8.93, "highest_NQR_line_MHz": 1.91}, "Rh": {"Vzz_1e21_V_per_m2": 0.0}, "In1": {"Vzz_1e21_V_per_m2": 9.16, "asymmetry": 0.0, "Vzz_axis": "along ⟨100⟩", "isotope": "115In", "quadrupole_coupling_size_MHz": 171, "highest_NQR_line_MHz": 28.5}, "In2": {"Vzz_1e21_V_per_m2": -5.39, "asymmetry": 0.0, "Vzz_axis": "along ⟨100⟩ (towards a neighbouring Rh)", "isotope": "115In", "quadrupole_coupling_size_MHz": 101, "highest_NQR_line_MHz": 16.8}}}, "structure": {"cell": {"a": 9.154}, "sites": [["Sc", "8c", 0.25, 0.25, 0.25], ["Rh", "2a", 0, 0, 0], ["In", "12d", 0.25, 0, 0.5], ["In", "12e", 0.2813, 0, 0]], "relaxed_in": "r²SCAN", "starting_structure": "a guess, made by putting other elements into a known structure and scaling its cell"}, "ground_state": {"method": "r²SCAN", "program": "dft", "energy_above_hull_meV_per_atom": 76, "magnetic_order": "none"}, "notes_on_the_results": {"notes": ["By Löwdin's projections, In1's p orbital along the axis of Vzz holds 0.60 electrons, and the two across it 0.78 each on average; In2's p orbital along the axis of Vzz holds 0.70 electrons, and the two across it 0.74 each on average. These counts move charge from anions to cations, so they compare only between sites with like neighbours, and to about 0.03 electron. In our tests an imbalance of under 0.2 electron followed the gradient poorly.", "At Sc, a coarser mesh of k-points may change the gradient by up to a quarter, or by 0.04 × 10²¹ V/m² where it is small."]}, "run_times": {"this_property": ["r²SCAN single point with electric field gradients (17 atoms, 8×8×8 k-mesh): 8 s on 16 vCPUs (AMD EPYC).", "r²SCAN single point with electric field gradients (17 atoms, 7×7×7 k-mesh): 12 s on 4 vCPUs (AMD EPYC).", "r²SCAN single point (17 atoms, 9×9×9 k-mesh): 14 s on 16 vCPUs (AMD EPYC).", "Together these used 6.7 vCPU-minutes."]}}